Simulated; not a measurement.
{"formula": "MgCdZn2Se4", "space_group": "I-42m", "property": "point defect", "of": {"defect": "Mg vacancy"}, "method": {"name": "DD-RSH-CAM supercell at one k-point, with the atoms held where r²SCAN+rVV10 left them after a search in PBEsol, and corrected for its size", "program": "VASP 6.6.1, with our DFT code for the band gap and the permittivities, and pydefect 0.10.1 for the correction"}, "notes": ["Charges from +4 to −2 were calculated, in a supercell of 48 atoms whose images lie 10.9 Å apart. There, at one mean-value k-point, away from Γ, VASP relaxed 35 defect structures with PBEsol, and then, with r²SCAN+rVV10, the best at each charge that the defect held. A relaxation stops, often at its first step in the second functional, once it is predicted to gain under 4 meV more in the first or 8 meV in the second, and that gain is counted. One that runs out of steps may have up to 50 meV left. The size correction (after Kumagai and Oba) uses a static permittivity of 8.7 to 8.8 by axis.", "At a charge of 0 or above, the vacancy's holes can bond the anions around it in many ways. So further starting structures brought those anions together, or moved one towards the empty site. The most promising new structures, if any, were also relaxed in r²SCAN+rVV10, and count where it finds them clearly lower. A still lower one isn't ruled out.", "The remaining notes are on the crystal's structure and ground state.", "The gap in r²SCAN+rVV10 is typically 20 to 30% too narrow, by our tests."], "caution": "Some of these results are doubtful; see the notes after them.", "values": {"host_band_gap_eV": 3.09, "stable_charges": [2, 0, -2], "further_charges_may_be_stable": true, "transition_levels": [{"charges": "+2/0", "above_valence_band_eV": 0.88, "below_conduction_band_eV": 2.21}, {"charges": "0/-2", "above_valence_band_eV": 1.34, "below_conduction_band_eV": 1.74}]}, "structure": {"cell": {"a": 5.795, "c": 11.774}, "sites": [["Mg", "2a", 0, 0, 0], ["Cd", "2b", 0, 0, 0.5], ["Zn", "4d", 0, 0.5, 0.25], ["Se", "8i", 0.2438, 0.2438, 0.1343]], "relaxed_in": "r²SCAN+rVV10", "starting_structure": "a calculated one from the Alexandria database"}, "ground_state": {"method": "r²SCAN+rVV10", "program": "our DFT code", "energy_above_hull_meV_per_atom": 22, "magnetic_order": "none"}, "notes_on_the_results": {"notes": ["VASP then ran DD-RSH-CAM on five of the defect's structures and on the perfect cell, with the atoms held. Those are the states that were stable in r²SCAN or might become so, and the hybrid hasn't tested any other charge. The valence-band top is the perfect cell's highest level, moved by r²SCAN's step from its k-point to the true top, and the gap of 3.1 eV is DD-RSH-CAM's by our DFT code. DD-RSH-CAM's share of exact exchange falls from 100% at short range to 17% at long range, which is the inverse of the crystal's electronic permittivity, and is half way between at 0.4 Å.", "As the Fermi level rises through the gap, the defect's charge goes from +2 to 0, then −2. (+2/0) lies 0.88 eV above the valence-band top and 2.21 eV below the conduction-band bottom. It takes more than one electron at once, and there the charge +1 lies at most 0.88 eV higher (which is what a free hole adds to the charge of 0), so the size of any negative U isn't known. (0/−2) lies 1.34 eV above the valence-band top and 1.74 eV below the conduction-band bottom. It takes more than one electron at once, but there the charge −1 lies 0.03 eV higher, so near that a negative U isn't shown.", "Counting from the valence-band top, the study from r²SCAN+rVV10's energies, in HSE06's gap of 2.4 eV, has (+2/0) at 0.46 eV; (0/−1) unsettled at 0.47 eV; (−1/−2) at 1.21 eV. That puts (+2/0) 1.98 eV and (−1/−2) 1.22 eV below HSE06's conduction-band bottom. That study's energy at a charge of −1 isn't plain r²SCAN's, whose self-interaction tends to spread a carrier. The trapped hole's energy is taken from its orbital, as calculated in the same structure without that carrier.", "At a charge of −2, its 4 nearest Se (at first 2.55 Å away) move about 0.2 Å inwards. At a charge of 0, its 4 nearest Se (at first 2.55 Å away) move by 0.1 to 0.5 Å inwards, and two Se have formed a bond of 2.45 Å. At a charge of +2, one Se atom nearby moves 3.1 Å, into the empty site, and then has 3 Se at 2.50 to 2.76 Å.", "With self-interaction taken out, the study in r²SCAN traps a hole 1.21 eV from the valence-band top, at a charge of −1. Methods can differ by half an eV or more on such a carrier, even on one structure.", "At a charge of +2 it has in effect become Se on Mg's site beside a vacancy of Se. No barrier to that change was calculated, so a plain vacancy may persist, with other levels. Only the nearest neighbours are listed, so longer bonds may be left out."], "on_the_method": {"known_error": "This sort of defect wasn't checked systematically, but donors' levels deeper than 0.1 eV were 0.4 eV from measured ones on average, and anion vacancies' 0.2 eV."}}, "run_times": {"this_property": ["Our DFT code, r²SCAN DFPT permittivity and Born charges with their ground state (8 atoms, 75 k-points, further k-points of its own for the field's response): 64 s on 4 vCPUs (AMD EPYC).", "Our DFT code, RPA@r²SCAN dielectric matrix at one q-point with its ground state (8 atoms, 4 k-points, 825 empty bands, 150 eV screening cutoff): 9 s on 16 vCPUs (AMD EPYC).", "Our DFT code, DD-RSH-CAM single point (8 atoms, 75 k-points): 37 s on 16 vCPUs (AMD EPYC).", "Our DFT code, DD-RSH-CAM's screened stand-in single point with band energies (8 atoms, 75 k-points, bands at 1 k-point): 46 s on 16 vCPUs (AMD EPYC).", "Our DFT code, r²SCAN single point, 2 runs (8 atoms): 9 s (75 k-points) and 13 s (200 k-points) on 4 vCPUs (AMD EPYC).", "Our DFT code, r²SCAN single point with band energies, 2 runs (8 atoms, 75 k-points): 9 s (bands at 3 k-points) and 21 s (bands at 49 k-points) on 4 vCPUs (AMD EPYC).", "Our DFT code, HSE06 single point with band energies (8 atoms, 75 k-points, bands at 1 k-point): 51 s on 16 vCPUs (AMD EPYC).", "Our DFT code, r²SCAN single point with band energies (8 atoms, 5×5×5 k-mesh, bands at 4 k-points): 11 s on 4 vCPUs (AMD EPYC).", "Our DFT code, r²SCAN DFPT Γ-point phonons, permittivity and Born charges with their ground state (8 atoms, 75 k-points, 6×6×6 k-mesh for the density and further k-points of its own for the field's response): 40 s on 16 vCPUs (AMD EPYC).", "pydefect, finite-size charge corrections, 45 runs: 2 to 5 s each on 4 vCPUs (AMD EPYC), summing to 1.8 min.", "Its runs, timed or not, include those on the perfect crystal, and the semilocal search for the defect's structures."]}}